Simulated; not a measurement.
{"material": "amorphous Hf₁O₁.₇₁N₀.₁₉ on monolayer WSe₂", "family": "amorphous insulators on monolayer channels", "design": {"channel": "WSe2", "host": "Hf", "guest": null, "share": 0.3, "nitrogen": 0.1}, "what": "one periodic stack of amorphous Hf₁O₁.₇₁N₀.₁₉ and monolayer WSe₂, with two interfaces", "formula": "Hf41W12H8N8O74Se24", "method": "A stack is periodic, with one perfect trigonal prismatic sheet of 12 formula units between the two faces of a film of the insulator. The film was melted and quenched alone by the learned potential PET-MAD, with every mass set to 25 u, and four hydrogens on each face, which extra anions balance (two H₂O in an oxide). Restraints kept it within 21 Å, the anions apart, and each hydrogen on an anion near its face. That potential, with D3's dispersion, laid the sheet on the film and set the stack's height. Then r²SCAN+rVV10 relaxed its atoms for up to about eight steps at Γ, and r²SCAN at one other k-point lined up the sheet and the film's middle by the potentials at their atoms. The insulator's edges are medians over 6 cells of the glass alone, which PET-MAD quenched and r²SCAN relaxed. They are from PBE0 with 1/ε∞ of exact exchange, in one snapshot of PET-MAD's zero-point and 300 K vibrations. The sheet is cut from the 2H crystal, as r²SCAN+rVV10 relaxes that. Its edges are the free sheet's in HSE06, each moved as spin–orbit coupling moves r²SCAN's. The code is our DFT code, but for the crystal, the spin–orbit shifts and the glass's ε∞, which are VASP's.", "check_against_measurements": {"summary": "This method failed its check, against 20 barriers for holes by photoemission on MoS₂ and WS₂ of one or more layers. A change of insulator was 1.31 eV off (root mean square), where 0.5 was allowed and predicting no change gives 1.28. The values were 1.0 eV off, and the worst, one each of TiO₂ and ZnO, 2.5 eV. Three changes of channel on silica were 0.95 eV off, against 0.57. Six conduction edges by internal photoemission were from 0.4 eV too low to 1.4 eV too high. These figures are from before hydrogen was tethered to the anions in the melt. The channel's gap, which the barrier for electrons subtracts, is unchecked, as are the density, the permittivity and the bonds.", "properties": {}}, "caveats": ["The barriers rest on the dipoles of the film's faces, which the potential and the assumed amount of hydrogen set, and the standard errors leave that out. The potential feels no long-range field, and nothing keeps a film unpolarised. So a stack's barriers are for the film's middle, between faces whose own can differ by 2 eV. An insulator that is grown on a sheet may meet it quite differently, and its screening of the sheet's gap isn't included.", "A stack has a gap if r²SCAN gives it over 0.3 eV at its one k-point. The others are averaged in, and the mean is unsound if they are the majority.", "By our own rule, a cell is partly crystallised if its cations' strongest Bragg peak is over half a perfect crystal's. Glassy ones have 0.15 to 0.4 of it, and some lie between.", "The hybrid's gaps of these glasses can miss those of real films by about 2 eV either way. Silica's is 9.9 eV against a measured 8.9 (Afanas'ev and Stesmans, 2000).", "The quick quench leaves defects in some films, such as molecules of water, or silicon with under four anions."], "this_stack": {"electron_barrier_ev": 1.912, "hole_barrier_ev": 1.618, "r2scan_gap_at_one_k_point_ev": 2.274}, "mean_of_all_stacks": {"electron_barrier_ev": 1.568, "hole_barrier_ev": 1.964, "percent_with_a_gap": 100.0}, "partly_crystallised": false, "strongest_bragg_peak_of_the_cations": 0.317, "closest_pair_across_without_hydrogen": {"atoms": "Se–O", "angstrom": 3.06}, "hydrogens_on_no_anion": 0, "quench_ps": 13.8, "structure_from_learned_potential": {"lattice_angstrom": [[11.424, 0.0, 0.0], [-5.712, 9.894, 0.0], [0.0, 0.0, 23.896]], "sites_fractional": [["W", 0.1403, 0.6543, 0.0676], ["Se", 0.8073, 0.3217, 0.9965], ["Se", 0.8078, 0.3214, 0.1356], ["W", 0.3067, 0.9878, 0.067], ["Se", 0.9753, 0.6548, 0.9973], ["Se", 0.9735, 0.6547, 0.1368], ["W", 0.1415, 0.1547, 0.066], ["Se", 0.8082, 0.8209, 0.9967], ["Se", 0.8089, 0.8229, 0.1365], ["W", 0.3086, 0.4881, 0.0675], ["Se", 0.9744, 0.1546, 0.9963], ["Se", 0.9733, 0.1538, 0.1342], ["W", 0.4756, 0.8227, 0.0682], ["Se", 0.1426, 0.4891, 0.9978], ["Se", 0.1402, 0.4863, 0.1365], ["W", 0.4746, 0.3226, 0.0661], ["Se", 0.1413, 0.9875, 0.9968], ["Se", 0.1406, 0.989, 0.1363], ["W", 0.643, 0.6554, 0.0674], ["Se", 0.308, 0.3226, 0.9968], ["Se", 0.3075, 0.3205, 0.1362], ["W", 0.807, 0.9873, 0.066], ["Se", 0.4765, 0.6569, 0.9995], ["Se", 0.4756, 0.6549, 0.1372], ["W", 0.6413, 0.1553, 0.0661], ["Se", 0.3074, 0.82, 0.9991], ["Se", 0.3074, 0.8219, 0.1372], ["W", 0.8076, 0.4885, 0.0665], ["Se", 0.4734, 0.1541, 0.997], ["Se", 0.4741, 0.1559, 0.1349], ["W", 0.9744, 0.8215, 0.0667], ["Se", 0.6417, 0.4892, 0.9967], ["Se", 0.641, 0.4874, 0.1364], ["W", 0.974, 0.3215, 0.0659], ["Se", 0.6398, 0.9877, 0.997], ["Se", 0.6431, 0.9907, 0.1365], ["O", 0.3908, 0.2814, 0.6931], ["O", 0.8904, 0.9229, 0.3128], ["O", 0.7766, 0.756, 0.385], ["O", 0.543, 0.7417, 0.3884], ["O", 0.1475, 0.6691, 0.884], ["Hf", 0.6377, 0.2881, 0.569], ["O", 0.9254, 0.826, 0.6197], ["Hf", 0.4212, 0.8253, 0.3803], ["O", 0.7504, 0.0136, 0.4278], ["O", 0.3692, 0.5662, 0.8831], ["O", 0.5947, 0.1988, 0.4905], ["Hf", 0.3444, 0.4501, 0.5234], ["O", 0.976, 0.7659, 0.5266], ["Hf", 0.4666, 0.0388, 0.8114], ["O", 0.0995, 0.9357, 0.4172], ["Hf", 0.5336, 0.7906, 0.602], ["Hf", 0.7859, 0.6324, 0.658], ["Hf", 0.3021, 0.1993, 0.6086], ["N", 0.4179, 0.4402, 0.4436], ["Hf", 0.9185, 0.451, 0.6943], ["N", 0.8689, 0.2215, 0.4907], ["Hf", 0.8435, 0.5955, 0.4802], ["O", 0.9394, 0.2762, 0.6863], ["Hf", 0.6093, 0.6214, 0.4307], ["Hf", 0.3094, 0.7552, 0.5085], ["O", 0.2251, 0.8176, 0.6755], ["O", 0.0836, 0.4149, 0.3645], ["Hf", 0.2176, 0.3663, 0.4039], ["N", 0.9399, 0.6009, 0.6384], ["O", 0.589, 0.1615, 0.8701], ["Hf", 0.7803, 0.1161, 0.6472], ["O", 0.7332, 0.8168, 0.8078], ["Hf", 0.5888, 0.2967, 0.7029], ["O", 0.6753, 0.48, 0.4301], ["O", 0.2687, 0.0059, 0.8112], ["O", 0.6098, 0.4468, 0.6413], ["O", 0.4447, 0.0746, 0.7236], ["O", 0.7409, 0.2906, 0.7505], ["Hf", 0.9719, 0.8204, 0.3571], ["O", 0.4169, 0.6693, 0.6657], ["O", 0.4013, 0.8573, 0.5817], ["O", 0.1253, 0.997, 0.7276], ["O", 0.3161, 0.1256, 0.4553], ["O", 0.243, 0.6915, 0.4275], ["O", 0.7307, 0.2432, 0.3786], ["O", 0.9651, 0.9848, 0.5057], ["O", 0.0264, 0.3091, 0.58], ["Hf", 0.2771, 0.0792, 0.3725], ["O", 0.2987, 0.8069, 0.7809], ["Hf", 0.9594, 0.9737, 0.6783], ["O", 0.4719, 0.163, 0.6229], ["O", 0.4112, 0.6488, 0.5367], ["O", 0.767, 0.5138, 0.7284], ["O", 0.7391, 0.3066, 0.6474], ["Hf", 0.9953, 0.4255, 0.5224], ["O", 0.5107, 0.2614, 0.7883], ["O", 0.9596, 0.6685, 0.4103], ["O", 0.6697, 0.8958, 0.5387], ["O", 0.2184, 0.539, 0.7994], ["O", 0.4744, 0.9015, 0.4601], ["O", 0.4582, 0.7121, 0.7813], ["O", 0.0934, 0.2304, 0.2523], ["O", 0.8175, 0.4469, 0.536], ["Hf", 0.3925, 0.5007, 0.7987], ["N", 0.3175, 0.3969, 0.6077], ["Hf", 0.0804, 0.5917, 0.3805], ["O", 0.1985, 0.9899, 0.5945], ["Hf", 0.7154, 0.3233, 0.8294], ["O", 0.8376, 0.7739, 0.719], ["N", 0.1688, 0.4073, 0.4868], ["O", 0.2295, 0.8699, 0.5122], ["Hf", 0.1339, 0.3466, 0.6518], ["O", 0.87, 0.125, 0.3336], ["Hf", 0.3036, 0.1729, 0.7646], ["Hf", 0.1414, 0.8413, 0.7589], ["O", 0.2481, 0.2413, 0.3498], ["Hf", 0.6661, 0.057, 0.4952], ["O", 0.4812, 0.229, 0.3711], ["Hf", 0.4159, 0.9714, 0.6508], ["Hf", 0.1525, 0.9884, 0.5016], ["N", 0.5834, 0.9455, 0.6671], ["O", 0.0524, 0.6051, 0.7527], ["Hf", 0.3178, 0.7048, 0.8511], ["Hf", 0.261, 0.6345, 0.7243], ["O", 0.6425, 0.6934, 0.6223], ["Hf", 0.898, 0.2483, 0.4029], ["O", 0.3748, 0.9729, 0.3553], ["Hf", 0.7344, 0.9176, 0.359], ["O", 0.5607, 0.5577, 0.7423], ["O", 0.269, 0.6795, 0.3268], ["O", 0.8666, 0.0192, 0.6107], ["O", 0.1214, 0.5173, 0.668], ["O", 0.2024, 0.1875, 0.5348], ["O", 0.6109, 0.0011, 0.7878], ["Hf", 0.4651, 0.5104, 0.6656], ["Hf", 0.0862, 0.7619, 0.5951], ["O", 0.2848, 0.3008, 0.8101], ["O", 0.1287, 0.9891, 0.3139], ["Hf", 0.6327, 0.8771, 0.7454], ["Hf", 0.0293, 0.1876, 0.5043], ["Hf", 0.819, 0.8417, 0.5507], ["Hf", 0.5027, 0.3006, 0.4529], ["N", 0.0515, 0.1863, 0.4179], ["N", 0.7146, 0.6733, 0.5016], ["O", 0.6059, 0.2064, 0.2584], ["O", 0.4363, 0.8998, 0.8783], ["O", 0.5838, 0.9539, 0.3302], ["O", 0.481, 0.3222, 0.5399], ["O", 0.6784, 0.1266, 0.5762], ["Hf", 0.7529, 0.645, 0.7892], ["Hf", 0.9907, 0.5767, 0.8348], ["O", 0.7871, 0.5248, 0.8449], ["Hf", 0.0465, 0.1226, 0.3204], ["O", 0.9054, 0.382, 0.8468], ["O", 0.8243, 0.0088, 0.7159], ["O", 0.5761, 0.5551, 0.8429], ["O", 0.1247, 0.1626, 0.6562], ["O", 0.1242, 0.6245, 0.5497], ["O", 0.2938, 0.4552, 0.718], ["O", 0.9753, 0.7486, 0.8068], ["O", 0.0299, 0.6923, 0.3136], ["Hf", 0.5746, 0.1362, 0.333], ["O", 0.9605, 0.4617, 0.4417], ["H", 0.57, 0.2115, 0.2227], ["H", 0.0849, 0.7274, 0.2806], ["H", 0.0272, 0.245, 0.2337], ["H", 0.2763, 0.6678, 0.2874], ["H", 0.3017, 0.4955, 0.9064], ["H", 0.5797, 0.5418, 0.8824], ["H", 0.5043, 0.9522, 0.9059], ["H", 0.6862, 0.804, 0.8428]]}, "structure_after_r2scan": {"lattice_angstrom": [[11.424, 0.0, 0.0], [-5.712, 9.894, 0.0], [0.0, 0.0, 23.896]], "sites_fractional": [["W", 0.1029, 0.6715, 0.0707], ["Se", 0.7688, 0.3383, 0.9997], ["Se", 0.7698, 0.3397, 0.1399], ["W", 0.2683, 0.0049, 0.0709], ["Se", 0.9375, 0.6721, 0.0002], ["Se", 0.9356, 0.6716, 0.1401], ["W", 0.1024, 0.1717, 0.0703], ["Se", 0.769, 0.8377, 0.0002], ["Se", 0.7698, 0.8385, 0.1405], ["W", 0.2694, 0.5048, 0.071], ["Se", 0.9353, 0.1712, 0.0001], ["Se", 0.9342, 0.1707, 0.1392], ["W", 0.4353, 0.8395, 0.0717], ["Se", 0.1027, 0.5041, 0.0012], ["Se", 0.1018, 0.5038, 0.1407], ["W", 0.4359, 0.3387, 0.07], ["Se", 0.103, 0.0052, 0.0003], ["Se", 0.1016, 0.0056, 0.1407], ["W", 0.6032, 0.6722, 0.0707], ["Se", 0.269, 0.3387, 0.0005], ["Se", 0.2697, 0.3378, 0.1402], ["W", 0.7686, 0.004, 0.0702], ["Se", 0.4361, 0.6742, 0.0021], ["Se", 0.4363, 0.6719, 0.1411], ["W", 0.6028, 0.1729, 0.0704], ["Se", 0.2691, 0.8388, 0.0012], ["Se", 0.2679, 0.8384, 0.1414], ["W", 0.7696, 0.5053, 0.0698], ["Se", 0.4351, 0.171, 0.0004], ["Se", 0.4355, 0.1724, 0.1401], ["W", 0.9362, 0.8387, 0.0702], ["Se", 0.6025, 0.5056, 0.0001], ["Se", 0.603, 0.5048, 0.14], ["W", 0.9349, 0.3379, 0.0701], ["Se", 0.6021, 0.0055, 0.0016], ["Se", 0.6036, 0.0066, 0.1408], ["O", 0.4062, 0.2795, 0.6902], ["O", 0.8992, 0.9163, 0.3081], ["O", 0.7872, 0.7478, 0.3799], ["O", 0.5549, 0.7385, 0.3891], ["O", 0.1374, 0.6461, 0.8875], ["Hf", 0.6506, 0.2843, 0.5681], ["O", 0.9436, 0.8289, 0.6139], ["Hf", 0.4329, 0.8212, 0.3799], ["O", 0.7638, 0.0125, 0.4264], ["O", 0.3727, 0.5476, 0.8828], ["O", 0.607, 0.1963, 0.4885], ["Hf", 0.3637, 0.4673, 0.5224], ["O", 0.9867, 0.7608, 0.5198], ["Hf", 0.4585, 0.0093, 0.8161], ["O", 0.1071, 0.9268, 0.4064], ["Hf", 0.5462, 0.8013, 0.604], ["Hf", 0.802, 0.6329, 0.6536], ["Hf", 0.3214, 0.1953, 0.6062], ["N", 0.4285, 0.4349, 0.4437], ["Hf", 0.9353, 0.4513, 0.6938], ["N", 0.883, 0.2196, 0.4907], ["Hf", 0.8545, 0.5839, 0.4747], ["O", 0.9566, 0.2754, 0.6869], ["Hf", 0.6204, 0.6125, 0.4269], ["Hf", 0.3226, 0.7692, 0.5089], ["O", 0.2429, 0.799, 0.6888], ["O", 0.0941, 0.4072, 0.368], ["Hf", 0.2266, 0.3552, 0.4053], ["N", 0.9588, 0.6041, 0.6365], ["O", 0.5686, 0.1463, 0.8719], ["Hf", 0.7968, 0.1191, 0.646], ["O", 0.7453, 0.8159, 0.8036], ["Hf", 0.6081, 0.3041, 0.7008], ["O", 0.6832, 0.4688, 0.4282], ["O", 0.274, 0.0034, 0.8141], ["O", 0.6259, 0.4479, 0.6358], ["O", 0.4415, 0.0631, 0.7282], ["O", 0.7612, 0.2967, 0.7482], ["Hf", 0.9794, 0.8089, 0.3471], ["O", 0.4222, 0.6618, 0.6588], ["O", 0.4102, 0.8619, 0.5837], ["O", 0.1333, 0.9896, 0.7294], ["O", 0.3166, 0.1214, 0.4479], ["O", 0.2503, 0.7023, 0.4281], ["O", 0.7447, 0.2369, 0.3781], ["O", 0.9594, 0.9726, 0.499], ["O", 0.0377, 0.3089, 0.5814], ["Hf", 0.2898, 0.0757, 0.3649], ["O", 0.2997, 0.798, 0.7925], ["Hf", 0.9752, 0.9726, 0.6761], ["O", 0.4956, 0.1682, 0.6258], ["O", 0.4199, 0.6604, 0.5337], ["O", 0.7805, 0.5146, 0.7226], ["O", 0.7584, 0.3077, 0.6454], ["Hf", 0.0094, 0.4264, 0.5241], ["O", 0.5311, 0.271, 0.7836], ["O", 0.9657, 0.6614, 0.4034], ["O", 0.6787, 0.8943, 0.5372], ["O", 0.2402, 0.5374, 0.7969], ["O", 0.4861, 0.9053, 0.4586], ["O", 0.4751, 0.7176, 0.7706], ["O", 0.0914, 0.2247, 0.249], ["O", 0.828, 0.4442, 0.5353], ["Hf", 0.4096, 0.503, 0.7941], ["N", 0.3304, 0.3909, 0.6031], ["Hf", 0.0932, 0.5879, 0.3802], ["O", 0.2386, 0.9772, 0.6184], ["Hf", 0.711, 0.298, 0.8278], ["O", 0.8582, 0.7734, 0.7154], ["N", 0.1805, 0.3999, 0.4892], ["O", 0.2412, 0.8876, 0.5178], ["Hf", 0.1507, 0.3452, 0.6534], ["O", 0.8837, 0.1177, 0.3333], ["Hf", 0.322, 0.1696, 0.7623], ["Hf", 0.146, 0.8355, 0.7639], ["O", 0.2551, 0.2353, 0.346], ["Hf", 0.6792, 0.0569, 0.4939], ["O", 0.4934, 0.2236, 0.368], ["Hf", 0.4052, 0.9689, 0.653], ["Hf", 0.1428, 0.9744, 0.4877], ["N", 0.5982, 0.9487, 0.6678], ["O", 0.0549, 0.5894, 0.7572], ["Hf", 0.307, 0.6806, 0.8572], ["Hf", 0.2803, 0.643, 0.7226], ["O", 0.6574, 0.698, 0.6187], ["Hf", 0.9095, 0.2366, 0.4033], ["O", 0.3875, 0.9671, 0.3524], ["Hf", 0.7462, 0.9117, 0.3582], ["O", 0.5759, 0.5535, 0.7375], ["O", 0.2833, 0.6661, 0.3292], ["O", 0.8848, 0.0244, 0.6075], ["O", 0.1367, 0.5159, 0.6692], ["O", 0.1926, 0.1404, 0.5393], ["O", 0.6302, 0.0202, 0.7891], ["Hf", 0.4793, 0.5112, 0.6612], ["Hf", 0.0943, 0.7668, 0.5911], ["O", 0.3099, 0.3048, 0.8061], ["O", 0.1402, 0.9833, 0.306], ["Hf", 0.6506, 0.8931, 0.7466], ["Hf", 0.0376, 0.1807, 0.5094], ["Hf", 0.8193, 0.8332, 0.547], ["Hf", 0.5067, 0.2898, 0.4519], ["N", 0.0645, 0.1768, 0.4211], ["N", 0.7227, 0.6642, 0.4981], ["O", 0.616, 0.1919, 0.2559], ["O", 0.4529, 0.8729, 0.8801], ["O", 0.5969, 0.9489, 0.3299], ["O", 0.48, 0.3, 0.5394], ["O", 0.6934, 0.1263, 0.5745], ["Hf", 0.7637, 0.6415, 0.7853], ["Hf", 0.981, 0.5573, 0.8363], ["O", 0.7769, 0.5011, 0.8382], ["Hf", 0.0566, 0.1153, 0.3162], ["O", 0.8996, 0.3655, 0.8531], ["O", 0.842, 0.0105, 0.7136], ["O", 0.5949, 0.5752, 0.8417], ["O", 0.1403, 0.1608, 0.6564], ["O", 0.1386, 0.6302, 0.5463], ["O", 0.3108, 0.4522, 0.714], ["O", 0.9756, 0.7367, 0.8094], ["O", 0.051, 0.6859, 0.309], ["Hf", 0.5881, 0.1301, 0.3324], ["O", 0.9761, 0.4701, 0.4449], ["H", 0.5911, 0.2434, 0.2321], ["H", 0.1114, 0.7206, 0.2774], ["H", 0.0238, 0.2476, 0.2388], ["H", 0.2913, 0.6406, 0.2917], ["H", 0.3077, 0.4643, 0.9006], ["H", 0.5876, 0.5234, 0.8747], ["H", 0.5199, 0.9255, 0.9081], ["H", 0.6906, 0.7885, 0.8373]]}, "definitions": "The barrier for holes is the channel's valence edge less the insulator's, and that for electrons is the insulator's conduction edge less the channel's. By our own rule, the glass's valence edge passes over one filled level for every 20 anions, which in oxides usually puts it 0.2 to 0.7 eV under the highest, and with nitrogen can put it further. Its conduction edge passes over up to as many empty levels that are spread over fewer than ten atoms.", "run_times": ["r²SCAN and HSE06 on the channel in our DFT code, 2 runs (3 to 12 atoms): 24 to 45 s each on 16 vCPUs (AMD EPYC, Intel Xeon).", "melt, quench and vibrations of the glass with PET-MAD, 6 runs (99 atoms): 1,754 to 2,446 s each on 4 vCPUs (AMD EPYC).", "r²SCAN relaxation of the glass in our DFT code, 6 runs (99 atoms): 129 to 827 s each on 16 vCPUs (AMD EPYC, Intel Xeon).", "levels of the glass in our DFT code, once with HSE06 and twice with dielectric-dependent PBE0, 6 runs (99 atoms): 423 to 873 s each on 16 vCPUs (AMD EPYC, Intel Xeon).", "melt and quench of the film with PET-MAD, 16 runs (131 atoms): 1,026 to 1,591 s each on 4 vCPUs (AMD EPYC, Intel Xeon).", "relaxation of the sheet on the film with PET-MAD and D3, 16 runs (167 atoms): 331 to 886 s each on 4 vCPUs (AMD EPYC).", "r²SCAN+rVV10 relaxation of the stack in our DFT code, 16 runs (167 atoms): 111 to 296 s each on 16 vCPUs (AMD EPYC, Intel Xeon)."]}